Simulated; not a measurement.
{"formula": "Ti2Zn", "space_group": "I4/mmm", "property": "plasma frequency and Fermi velocity", "method": {"name": "r²SCAN", "program": "The DFT code and BoltzTraP2 26.3.1", "known_error": "In our tests on 28 metals, its plasma frequencies missed the measured ones by 13% in the median and were mostly too high, most of all in the magnets Fe and FeSn, at 1.7 and 2.6 times the measured."}, "notes": ["BoltzTraP2 interpolated the bands from 351 irreducible k-points. The sums over the Fermi surface are at 300 K, without spin–orbit coupling. The plasma frequency is Drude's, unscreened. All electrons are taken to have one mean free path λ, which isn't calculated. Correlations that make electrons heavier are left out."], "values": {"plasma_frequency_eV": 3.89, "rms_fermi_velocity_1e5_m_per_s": 3.19, "resistivity_times_mean_free_path_1e-16_ohm_m2": 11.0, "lowest_plasma_frequency_eV": 3.54, "highest_plasma_frequency_eV": 4.06, "resistivity_times_mean_free_path_along_best_axis_1e-16_ohm_m2": 9.98, "resistivity_times_mean_free_path_along_worst_axis_1e-16_ohm_m2": 13.9}, "structure": {"cell": {"a": 3.023, "c": 10.553}, "sites": [["Ti", "4e", 0, 0, 0.3364], ["Zn", "2a", 0, 0, 0]], "relaxed_in": "r²SCAN", "starting_structure": "a calculated one from the Materials Project"}, "ground_state": {"method": "r²SCAN", "program": "dft", "energy_above_hull_meV_per_atom": 0, "magnetic_order": "none"}, "notes_on_the_results": {"notes": ["The plasma frequency is 4.06 eV in the ab plane and 3.54 along c, with a root mean square of 3.89.", "The resistivity times λ is 9.98 × 10⁻¹⁶ Ω m² in the ab plane and 13.9 along c, with a harmonic mean of 11.0."]}, "run_times": {"this_property": ["r²SCAN single point with band energies, 3 runs (3 atoms, 972 k-points): from 4 s (bands at 161 k-points) to 9 s (bands at 351 k-points) on 4 vCPUs, summing to 20 s.", "BoltzTraP2, band interpolation and Boltzmann transport, 2 runs (3 atoms, 2 bands): 3 s (161 irreducible k-points) and 3 s (351 irreducible k-points) on 4 vCPUs (Intel Xeon).", "Together these used 1.7 vCPU-minutes."]}}